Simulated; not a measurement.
{"formula": "Pt2Te3", "space_group": "R-3m", "property": "plasma frequency and Fermi velocity", "method": {"name": "r²SCAN+rVV10", "program": "The DFT code and BoltzTraP2 26.3.1", "known_error": "In our tests on 28 metals, its plasma frequencies missed the measured ones by 13% in the median and were mostly too high, most of all in the magnets Fe and FeSn, at 1.7 and 2.6 times the measured."}, "notes": ["BoltzTraP2 interpolated the bands from 1857 irreducible k-points. The sums over the Fermi surface are at 300 K, without spin–orbit coupling. The plasma frequency is Drude's, unscreened. All electrons are taken to have one mean free path λ, which isn't calculated. Correlations that make electrons heavier are left out."], "values": {"plasma_frequency_eV": 3.59, "rms_fermi_velocity_1e5_m_per_s": 6.78, "resistivity_times_mean_free_path_1e-16_ohm_m2": 27.0, "lowest_plasma_frequency_eV": 2.31, "highest_plasma_frequency_eV": 4.08, "resistivity_times_mean_free_path_along_best_axis_1e-16_ohm_m2": 21.0, "resistivity_times_mean_free_path_along_worst_axis_1e-16_ohm_m2": 63.5}, "structure": {"cell": {"a": 4.012, "c": 51.646}, "sites": [["Pt", "6c", 0, 0, 0.0514], ["Pt", "6c", 0, 0, 0.1526], ["Te", "6c", 0, 0, 0.255], ["Te", "6c", 0, 0, 0.3585], ["Te", "6c", 0, 0, 0.4625]], "relaxed_in": "r²SCAN+rVV10", "starting_structure": "a calculated one from the Materials Project"}, "ground_state": {"method": "r²SCAN+rVV10", "program": "dft", "energy_above_hull_meV_per_atom": 0, "magnetic_order": "none"}, "notes_on_the_results": {"notes": ["The plasma frequency is 4.08 eV in the ab plane and 2.31 along c, with a root mean square of 3.59.", "The resistivity times λ is 21.0 × 10⁻¹⁶ Ω m² in the ab plane and 63.5 along c, with a harmonic mean of 27.0.", "The remaining notes are on the crystal's structure and ground state.", "The crystal's relaxation began in space group C2/m with 10 atoms in the primitive cell, and ended within 0.03 Å of the higher symmetry of space group R-3m."]}, "run_times": {"this_property": ["r²SCAN+rVV10 single point with band energies, 8 runs (10 atoms, 200 k-points): from 21 s (bands at 107 k-points) to 77 s (bands at 928 k-points) on 16 vCPUs, summing to 5.5 min.", "BoltzTraP2, band interpolation and Boltzmann transport, 4 runs (10 atoms, 7 bands): from 5 s (636 irreducible k-points) to 15 s (1,857 irreducible k-points) on 4 vCPUs (Intel Xeon), summing to 32 s.", "Together these used 89 vCPU-minutes."]}}